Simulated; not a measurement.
{"property": "adsorption energy", "adsorbate": "O", "adsorbate_name": "oxygen atom", "adsorbate_formula": "O", "surface": "bare WC(0001), ending in W", "series": ["Adsorption of single atoms on bare WC(0001), ending in W, changing the element", "Adsorption of OHx on bare WC(0001), ending in W, changing the number of H", "Adsorption of O on the bare close-packed faces of TiN, TaN and WC, changing the compound"], "definition": "The energy of the slab with one adsorbate, less those of the relaxed clean slab and the free adsorbate, so that a negative one means binding. It has no zero-point, thermal or spin–orbit term.", "method": "Plane-wave PAW DFT, with a dipole correction and Gaussian smearing of 0.2 eV, extrapolated to none. r²SCAN+rVV10 relaxed the slabs at a cutoff of 570 eV with a shifted 2×2 mesh, and their energies are single points with a Γ-centred 3×3 mesh. rev-vdW-DF2, vdW-DF2 and RPBE each relaxed the lowest structure and its references again, with no search of its own (so a looser form may be lower in it) and with the slab scaled to its own lattice, at 510 eV (570 for vdW-DF2). The free adsorbate is in a box, at Γ with 0.01 eV of smearing. The DFT code's cutoffs are the middle of a smooth edge, and its single points have its search for lower electronic states. The slab's runs have no spin, and that with the adsorbate was tested for a magnetic state.", "slab": "The slab was cut from the bulk crystal, with 7 atomic layers, and W outermost on both sides. The lowest 3 are held at the bulk's places. Its cell has 48 W and 36 C, and one adsorbate on one side, which is 1.14 per nm².", "search": "The learned potential PET-MAD with D3 and another learned potential proposed poses from 128 starts and 8 further moves. DFT took a few steps in 3 trials, and went on to relax 2. The search didn't look for reactions with the surface or for sites beneath it, which may lie lower. Starts were put in contact, so a barrier may lie between the gas and a structure here.", "known_errors": "Against 5 measured energies of small molecules on RuO₂, IrO₂ and TiN, r²SCAN+rVV10 failed our check. It missed them by 0.47 eV on average (41% of their mean), mostly binding too strongly. The other methods' errors in the energies were 31% in rev-vdW-DF2, 17% in vdW-DF2 and 36% in RPBE. Against the RPA on its own structures, on Cu, Ru, Mo and TiN, r²SCAN+rVV10 bound molecules more strongly by 0.42 eV on average (44%, in 38 cases), and atoms and radicals by 0.45 eV (12%, in 17). rev-vdW-DF2 did so by 21% and 13%. In 70 random cases, two searches that were at least as thorough as this one differed by over 0.05 eV in five (by up to 1.2 eV, or about 50%), and in a sixth only one of them found a minimum with the molecule whole. So a lower structure is missed in a few per cent or more. In 25 cases, 1.3 to 2 times the area moved the energy by 0.02 eV on average (1%), and 0.19 at most. On ten metallic faces two more held layers moved CO's and O's energies by 0.06 eV on average (2%), and by 0.13 at most.", "adsorption_energy_eV": {"r²SCAN+rVV10": -7.75, "rev-vdW-DF2": -7.9, "vdW-DF2": -7.34, "RPBE": -7.15}, "agreement": "The 4 functionals agree on the sign. They span 0.75 eV, or 10% of r²SCAN+rVV10's value.", "the_same_from_half_of_O2_eV": {"r²SCAN+rVV10": -4.91, "rev-vdW-DF2": -4.81, "vdW-DF2": -4.64, "RPBE": -4.25}, "in_r²SCAN+rVV10": {"geometry": {"about": "A bond here is a distance within 0.4 Å of the sum of two covalent radii, or 0.3 Å with H.", "binding": "It is bonded to 3 W of the surface, in a hollow with an atom of the next layer beneath it.", "bonds_to_the_surface": {"adsorbate O to surface W (which had 3 C among its neighbours)": {"ang": [2.05, 2.05, 2.05], "bond_index_ICOBI": [0.57, 0.57, 0.56]}}, "height_of_its_lowest_O_over_the_outermost_W_ang": 1.2, "largest_move_in_the_slab_but_for_H_ang": {"W": 0.04}, "shortest_distance_to_its_periodic_images_ang": 10.07}, "parts_of_the_energy_eV": {"straining_the_slab": 0.08, "joining_the_two_in_those_shapes": -7.83}, "rVV10's_term_within_the_whole_eV": -0.12, "bader_charges_e": {"net_on_the_adsorbate's_atoms": -1.15, "at_its_closest_bonds_before_and_after": {"surface W (which had 3 C among its neighbours)": [0.72, 1.07]}}, "work_function_clean_and_covered_eV": [5.17, 5.21], "d_band_centre_of_the_clean_site_from_the_fermi_level_eV": {"W": 0.42}, "moments_muB": {"free_adsorbate": 2.0, "clean_slab": 0.0, "slab_with_the_adsorbate": 0.0, "of_which_on_the_adsorbate_by_hirshfeld": 0.0}, "vibrations": {"about": "Harmonic and unscaled. The slab is fixed. Modes against the surface are rough, and those under 100 cm⁻¹ aren't listed.", "adsorbed_per_cm": [573, 404, 402], "change_of_zero_point_energy_on_adsorption_eV": 0.09}, "structure": {"about": "In Å, from the slab's nearest atom, with z along the outward normal.", "cell_ang": [[10.071, 0.0, 0.0], [-5.035, 8.721, 0.0], [0.0, 0.0, 25.0]], "adsorbate": ["O 1.67 0.00 1.19"], "nearest_atoms_of_the_slab": ["W 0.00 0.00 0.00", "W 2.51 -1.45 0.00", "W 2.51 1.45 0.00", "C 1.67 0.00 -1.40", "W -0.03 -2.94 -0.02", "W 5.07 0.00 -0.02", "W -0.03 2.94 -0.02", "C -0.84 -1.45 -1.38", "C 1.67 -2.90 -1.38", "C -0.84 1.45 -1.38", "C 4.18 -1.45 -1.38", "C 1.67 2.90 -1.38", "C 4.18 1.45 -1.38"]}}, "as_the_other_functionals_relaxed_it": {"rev-vdW-DF2": {"lattice_longer_by_percent": 0.3, "bond_from_its_O_to_W_ang": 2.06}, "vdW-DF2": {"lattice_longer_by_percent": 2.4, "bond_from_its_O_to_W_ang": 2.1}, "RPBE": {"lattice_longer_by_percent": 0.9, "bond_from_its_O_to_W_ang": 2.08}}, "orbital_levels_from_the_vacuum_eV": {"about": "An empty level within 1.2 eV of the vacuum is left out.", "r²SCAN+rVV10": {"free_adsorbate": {"highest_filled": -7.89, "lowest_empty": -5.43}}}, "runs_below": "They are those on the slab with its adsorbate, and any that ran out of memory. The references' had like inputs, and are left out with their warnings. The first steps were stopped after six on purpose, which the DFT code can call a failure.", "run_times": ["relaxations with a learned potential, and not DFT (85 atoms): 10 s on one shared H100.", "search for poses with the learned potential PET-MAD-S 1.6.0 and D3 (85 atoms): 223 s on 16 vCPUs (Intel Xeon).", "r²SCAN+rVV10 first steps from several poses in the DFT code (85 atoms): 218 s on 8 vCPUs (AMD EPYC).", "r²SCAN+rVV10 relaxation (85 atoms): 99 s on 8 vCPUs (AMD EPYC).", "r²SCAN+rVV10 forces at displaced structures, for vibrations, in the DFT code (85 atoms): 260 s on 8 vCPUs (AMD EPYC).", "r²SCAN+rVV10 single point (85 atoms): 615 s on 16 vCPUs (AMD EPYC).", "rev-vdW-DF2 relaxation (85 atoms): 51 s on 8 vCPUs (AMD EPYC).", "rev-vdW-DF2 single point (85 atoms): 52 s on 8 vCPUs (AMD EPYC).", "vdW-DF2 relaxation (85 atoms): 87 s on 8 vCPUs (AMD EPYC).", "vdW-DF2 single point (85 atoms): 72 s on 8 vCPUs (AMD EPYC).", "RPBE relaxation (85 atoms): 63 s on 8 vCPUs (Intel Xeon).", "RPBE single point (85 atoms): 50 s on 8 vCPUs (AMD EPYC)."]}